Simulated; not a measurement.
{"material": "amorphous Zn₇₇In₁₃Si₁₀ oxide", "nominal_atomic_percent": {"In": 6.0, "O": 53.81, "Si": 4.62, "Zn": 35.57}, "how_its_cells_were_made": "The learned potential PET-MAD-S 1.6 cooled 6 melts of about 100 atoms (starting temperature 2500 to 2800 K) at 54 to 180 K/ps, with its pressure corrected to DFT's, to 45% of their starting temperature, and then to 300 K in a few ps. VASP, in r²SCAN+rVV10 without spin, then relaxed each glass's atoms and volume at 0 K. Springs kept the hot anions from pairing. So fast a quench leaves more disorder than a real glass has, and the composition may really crystallise or unmix.", "cell": "Number 6 of 6. One cell's values scatter about the glass's.", "atoms_in_the_cell": {"In": 6, "O": 55, "Si": 5, "Zn": 36}, "structure": {"method": "A learned potential's quench, last relaxed in r²SCAN+rVV10 by our DFT code.", "cubic_cell_side_angstrom": 11.029, "positions_angstrom": {"In": [[10.78, 9.09, 10.16], [3.36, 0.7, 5.76], [5.2, 10.86, 10.87], [7.06, 6.68, 3.8], [8.22, 9.23, 8.16], [5.05, 8.38, 8.75]], "O": [[8.86, 5.92, 0.62], [10.35, 10.16, 5.51], [7.15, 0.73, 0.47], [6.63, 3.71, 0.41], [0.84, 7.73, 5.82], [4.09, 1.41, 3.84], [3.74, 4.17, 1.77], [5.85, 6.68, 2.06], [4.76, 6.56, 9.65], [2.74, 7.37, 2.09], [1.34, 2.52, 0.42], [9.21, 2.58, 1.89], [5.35, 0.11, 6.06], [7.69, 0.24, 3.81], [9.36, 7.65, 7.18], [0.5, 7.63, 0.51], [3.83, 9.56, 9.96], [6.8, 5.19, 8.71], [4.09, 4.49, 4.76], [3.98, 8.76, 6.98], [8.72, 8.59, 10.19], [8.79, 4.56, 6.9], [6.09, 8.58, 4.15], [2.65, 2.41, 6.6], [6.66, 8.04, 7.36], [3.87, 1.52, 0.14], [0.77, 4.86, 6.05], [9.15, 3.43, 10.06], [0.81, 9.23, 2.5], [8.34, 4.99, 3.44], [9.35, 2.41, 4.91], [6.13, 3.31, 6.07], [4.79, 10.22, 1.75], [6.43, 5.77, 5.52], [10.34, 10.52, 0.64], [1.91, 0.08, 1.15], [8.1, 10.96, 6.88], [0.17, 4.7, 1.22], [1.81, 0.74, 9.56], [0.06, 0.55, 3.03], [4.6, 5.26, 7.26], [0.96, 8.69, 8.56], [0.33, 6.71, 3.02], [7.43, 9.07, 1.57], [10.99, 5.71, 8.98], [2.68, 10.14, 4.45], [1.2, 3.37, 3.65], [1.88, 10.79, 7.02], [9.92, 10.54, 8.78], [10.64, 2.4, 7.68], [7.34, 1.9, 8.55], [6.38, 10.18, 9.18], [8.82, 7.84, 3.89], [6.54, 2.72, 3.31], [4.54, 3.86, 9.44]], "Si": [[1.18, 7.68, 2.0], [5.1, 5.22, 8.83], [5.24, 4.7, 5.89], [0.44, 10.67, 1.77], [2.25, 1.27, 11.02]], "Zn": [[9.89, 8.21, 5.39], [7.79, 4.95, 10.37], [4.66, 3.4, 0.2], [8.27, 10.23, 0.22], [7.61, 3.92, 2.01], [8.04, 7.54, 0.76], [10.09, 4.14, 8.49], [7.83, 9.43, 3.48], [5.99, 1.02, 4.41], [10.39, 3.6, 6.03], [0.25, 6.99, 7.63], [10.45, 3.05, 0.41], [7.3, 3.54, 7.64], [6.36, 0.48, 7.65], [4.58, 3.22, 3.29], [10.88, 5.91, 10.81], [3.43, 10.9, 2.79], [2.23, 3.73, 5.3], [0.07, 10.08, 7.31], [1.8, 3.84, 1.89], [2.5, 10.0, 8.73], [9.18, 1.19, 8.1], [7.8, 6.35, 7.09], [5.47, 8.58, 2.22], [2.41, 8.77, 6.01], [1.42, 1.72, 7.89], [7.75, 1.33, 2.24], [9.89, 5.54, 2.4], [10.58, 2.46, 3.32], [0.8, 6.11, 4.72], [7.74, 3.56, 4.78], [5.56, 9.02, 5.9], [0.8, 10.33, 4.4], [7.55, 2.27, 10.42], [8.98, 0.52, 5.27], [4.07, 6.06, 1.87]]}}, "density": {"method": "The volume that VASP's r²SCAN+rVV10 gave after the learned potential's quench.", "known_error": "It was 4% from the measured density (root mean square) in 45 oxide glasses and dense films.", "g_per_cm3": 5.03}, "thermal_conductivity": {"method": "Calculated by the harmonic theory of Allen and Feldman, in r²SCAN+rVV10 without spin, by our plane-wave PAW DFT code. That relaxed the cell's atoms again at its volume, to 0.003 eV/Å, and found its force constants by perturbation theory, at 500 eV and Γ. They were interpolated to 4×4×4 wavevectors, with the long-ranged forces of the Born charges. A mode's diffusivity sums its couplings to the others by the heat flux, and we gave that sum's delta function a Gaussian's standard deviation of 0.98 meV, which is four spacings of the lower half of the modes. The modes have Bose–Einstein statistics, and the structure is frozen at every temperature. Anharmonicity, the long free paths of sound waves, any electrons' heat and a film's interfaces are left out.", "known_error": "It usually reads low, and it failed its check on films. For about 55 bulk oxide glasses at room temperature, it gave a median 0.8 of the measured value, and 0.65 to 1.1 for eight in ten. About a quarter of those were measured as diffusivities, which we multiplied by our own heat capacities. For 19 oxide and nitride films the median was 0.8 too, but that range was 0.5 to 1.6, and it predicted the changes between one laboratory's films no better than assuming none. In–Zn and In–Ga–Zn oxides read 0.45 to 0.75, and no oxide of Hf or Zr could be checked. Other temperatures are nearly unchecked, and the cold values can be much lower still, as Si₃N₄'s was at 100 K.", "at_300_k_w_per_m_k": 0.655, "along_x_y_and_z_at_300_k_w_per_m_k": [0.598, 0.681, 0.686], "by_temperature_w_per_m_k": {"100 K": 0.408, "150 K": 0.51, "200 K": 0.578, "250 K": 0.624, "300 K": 0.655, "400 K": 0.693, "500 K": 0.714, "600 K": 0.726}}, "dielectric_response": {"method": "Perturbation theory in r²SCAN+rVV10 by our DFT code, on a shifted 2×2×2 mesh, with the ions' part from the harmonic modes at Γ. One soft mode can dominate that part in a cell.", "known_error": "These weren't themselves checked against measurements. In 356 oxide cells both constants were a median 2% above those of a method in VASP, whose static constant erred by about 25% against measured oxides. That one was 1.6 to 1.8 times too high for five of nine films with much La or Zr, and only 0.4 to 0.6 of the four highest measured constants, those of Nb₂O₅, SrTa₂O₆, LaLuO₃ and a bismuth borate.", "electronic_dielectric_constant": 3.72, "static_dielectric_constant": 11.4, "mean_born_charges_e": {"In": 2.99, "O": -1.94, "Si": 3.29, "Zn": 2.01}}, "notes_on_the_results": {"remarks": ["1 of the 6 melts showed Bragg peaks at first, and ended amorphous only when cooled again, faster."]}, "run_times": ["r²SCAN+rVV10 relaxation, perturbation theory with a field and Allen–Feldman sums in our DFT code (102 atoms): 877 s on 16 vCPUs (AMD EPYC)."]}